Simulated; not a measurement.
{"formula": "TaFeB", "space_group": "P-62m", "property": "phonon spectrum", "method": {"name": "harmonic phonons by finite displacements in r²SCAN", "program": "The DFT code for the forces and phonopy 4.13 for the interpolation, with our own scripts for the force constants and sums", "known_error": "In our tests on crystals that r²SCAN makes magnetic metals, the highest optical frequency at Γ, without any longitudinal shift, was typically 4% from the measured one and at worst 19% (12 crystals), but it gave a stable ferromagnet (hcp Co) a large imaginary mode in two programs."}, "notes": ["The force constants are from frozen waves at 9 distinct wavevectors, on a superlattice that is at least 12 Å across.", "Its magnetic state has less symmetry than its space group, as has any distortion that comes with it, which can split modes, and where it makes two kinds of one named point, the softer is listed.", "The electrons are smeared by 0.15 eV, which weakens any anomaly that comes from the Fermi surface.", "The sums over the modes are given whether or not the crystal survives to each temperature, and leave out anharmonicity, thermal expansion, the electrons' part and the spins' part.", "The forces are those of its calculated ferrimagnetic order at 0 K.", "The k-points can move a metal's low modes far: in our tests a denser mesh raised one by half in one metal, and made a large imaginary one real in another.", "An instability that the Fermi surface causes between the calculated wavevectors could be missed, as could a weak one to a uniform strain.", "The Debye temperature is that of a Debye spectrum with the same mean frequency, and can lie far from the usual one, which rests on the sound waves.", "The dispersion's lines are in the reciprocal axes of the conventional cell, and run from Γ up to the wave that doubles the primitive cell. A point with * is interpolated, which is least sure for the lowest branches, and can make a real mode imaginary. The moments make some equivalent directions unlike. Each line is only one of those, and its indices don't say which.", "The values leave out spin–orbit coupling.", "The remaining notes are on the crystal's structure and ground state.", "r²SCAN puts the magnetic metals Cr, Fe and Co too low in energy beside many of their compounds, so one that has been made can seem unstable, most of all where that element is among its competing phases.", "r²SCAN can give a metal moments that are too large, or that the real one lacks, and can choose the wrong order."], "caution": "The crystal's structure or ground state is in some doubt; see the notes after the results.", "values": {"has_imaginary_modes": false, "highest_frequency_cm-1": 635, "optical_frequencies_at_gamma_cm-1": [149, 152, 161, 162, 165, 182, 210, 217, 227, 246, 246, 263, 302, 307, 349, 502, 519, 526, 531, 532, 542, 544, 547, 549], "frequencies_at_zone_boundary_cm-1": {"M": [106, 112, 117, 120, 143, 144, 158, 159, 189, 211, 217, 227, 242, 251, 258, 295, 314, 337, 508, 518, 520, 527, 531, 534, 543, 543, 552], "L": [138, 141, 142, 152, 158, 162, 179, 188, 190, 201, 218, 253, 254, 255, 259, 310, 320, 336, 526, 530, 533, 534, 535, 538, 575, 629, 633], "A": [139, 146, 149, 154, 157, 160, 177, 179, 207, 210, 219, 251, 253, 258, 267, 312, 319, 340, 518, 523, 535, 539, 540, 541, 578, 625, 635]}, "dispersion_cm-1": {"(ζ, 0, 0)": {"ζ = 0": [0, 0, 0, 149, 152, 161, 162, 165, 182, 210, 217, 227, 246, 246, 263, 302, 307, 349, 502, 519, 526, 531, 532, 542, 544, 547, 549], "ζ = 1/4*": [58, 65, 91, 141, 147, 149, 150, 176, 183, 210, 219, 229, 242, 249, 262, 301, 307, 344, 503, 518, 522, 526, 534, 535, 543, 544, 551], "ζ = 1/2": [107, 111, 115, 117, 139, 147, 154, 159, 189, 210, 221, 230, 236, 248, 263, 300, 306, 341, 507, 508, 519, 528, 531, 533, 536, 544, 554]}, "(ζ, ζ, 0)": {"ζ = 0": [0, 0, 0, 149, 152, 161, 162, 165, 182, 210, 217, 227, 246, 246, 263, 302, 307, 349, 502, 519, 526, 531, 532, 542, 544, 547, 549], "ζ = 1/3*": [116, 123, 123, 124, 124, 134, 169, 170, 177, 211, 218, 228, 244, 245, 259, 303, 307, 337, 512, 514, 517, 523, 528, 535, 540, 548, 549], "ζ = 1/2": [106, 112, 117, 120, 143, 144, 158, 159, 189, 211, 217, 227, 242, 251, 258, 295, 314, 337, 508, 518, 520, 527, 531, 534, 543, 543, 552]}, "(0, 0, ζ)": {"ζ = 0": [0, 0, 0, 149, 152, 161, 162, 165, 182, 210, 217, 227, 246, 246, 263, 302, 307, 349, 502, 519, 526, 531, 532, 542, 544, 547, 549], "ζ = 1/4": [103, 103, 143, 157, 158, 160, 163, 167, 171, 208, 222, 236, 249, 250, 263, 307, 313, 344, 519, 524, 536, 541, 545, 546, 556, 574, 588], "ζ = 1/2": [139, 146, 149, 154, 157, 160, 177, 179, 207, 210, 219, 251, 253, 258, 267, 312, 319, 340, 518, 523, 535, 539, 540, 541, 578, 625, 635]}}, "density_of_states": {"bin_width_cm-1": 40, "percent_of_modes": [0, 1, 3, 19, 10, 10, 13, 7, 4, 0, 0, 0, 3, 24, 3, 3]}, "mean_frequency_cm-1": 320, "mean_frequency_by_element_cm-1": {"Ta": 161, "Fe": 262, "B": 536}, "debye_temperature_of_the_mean_frequency_K": 613, "widest_gap_cm-1": 153, "branch_groups": [{"branches": 15, "range_cm-1": [0, 267], "kinetic_energy_percent": {"Ta": 59, "Fe": 40}}, {"branches": 2, "range_cm-1": [295, 321], "kinetic_energy_percent": {"Fe": 96}}, {"branches": 1, "range_cm-1": [335, 349], "kinetic_energy_percent": {"Fe": 95}}, {"branches": 9, "range_cm-1": [502, 635], "kinetic_energy_percent": {"B": 97}}], "zero_point_energy_meV_per_atom": 59.4, "vibrational_free_energy_meV_per_atom": {"50 K": 59, "100 K": 58, "200 K": 48, "298 K": 31, "600 K": -60, "1000 K": -237}, "vibrational_entropy_J_per_K_mol_atoms": {"50 K": 0.9, "100 K": 4.7, "200 K": 13.4, "298 K": 20.7, "600 K": 36.2, "1000 K": 48.4}, "isochoric_heat_capacity_J_per_K_mol_atoms": {"50 K": 2.7, "100 K": 8.8, "200 K": 16.4, "298 K": 20.0, "600 K": 23.5, "1000 K": 24.4}, "isochoric_specific_heat_at_298_K_J_per_g_K": 0.243, "mean_on_site_force_constant_N_per_m": {"Ta": 308, "Fe": 241, "B": 186}, "rms_displacement_along_one_axis_at_298_K_Å": {"Ta": 0.046, "Fe": 0.053, "B": 0.065}, "rms_displacement_along_one_axis_at_0_K_Å": {"Ta": 0.025, "Fe": 0.035, "B": 0.055}, "rms_displacement_by_axis_at_298_K_Å": {"Ta": {"c": 0.045, "perpendicular to c": 0.046}, "Fe": {"c": 0.061, "perpendicular to c": 0.049}, "B": {"c": 0.063, "perpendicular to c": 0.066}}}, "structure": {"cell": {"a": 6.01, "c": 3.157}, "sites": [["Ta", "3f", 0.4093, 0, 0], ["Fe", "3g", 0.7569, 0, 0.5], ["B", "1a", 0, 0, 0], ["B", "2d", "1/3", "2/3", 0.5]], "relaxed_in": "r²SCAN", "starting_structure": "a calculated one from the Materials Project"}, "ground_state": {"method": "r²SCAN", "program": "dft", "energy_above_hull_meV_per_atom": 32, "magnetic_order": "ferrimagnetic"}, "notes_on_the_results": {"notes": ["The zone's boundary is listed only where a wave doubles the cell. The softest mode there has 91% of its kinetic energy on Ta, and moves the atoms mostly perpendicular to c. Ta moves furthest.", "The remaining notes are on the crystal's structure and ground state.", "Learned potentials relaxed some other structures of this formula and put them higher, and DFT didn't calculate them, so one may still be lower.", "A non-collinear magnetic order, of which none was calculated, is likely to be lower.", "In its magnetic order, a distortion shifts atoms by up to 0.01 Å, which is averaged out in the structure that is given."]}, "run_times": {"this_property": ["r²SCAN single point, 106 runs (spin-polarised): from 55 s (9 atoms, 768 k-points) to 16 min (36 atoms, 192 k-points) on 16 vCPUs (Intel Xeon), summing to 7.4 h.", "phonopy, phonon spectrum and thermal properties from given force constants (9 atoms): 2 s on 4 vCPUs (Intel Xeon).", "phonopy, phonon density of states from given force constants (9 atoms): 2 s on 4 vCPUs (Intel Xeon).", "phonopy, phonon dispersion from given force constants (9 atoms): 1 s on 4 vCPUs (Intel Xeon).", "Together these used 118 vCPU-hours."]}}